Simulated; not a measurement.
{"formula": "YNiIn2", "space_group": "Cmcm", "property": "phonon spectrum", "method": {"name": "harmonic phonons by finite displacements in r²SCAN", "program": "The DFT code for the forces and phonopy 4.13 for the interpolation, with our own scripts for the force constants and sums", "known_error": "In our tests on crystals that r²SCAN makes metals without moments, the entropy at 298 K was typically 2% from the measured one and at worst 13% too low (13 crystals), the highest optical frequency at Γ, without any longitudinal shift, typically 4% and at worst 14% (14), and the zone's boundary wasn't tested."}, "notes": ["The force constants are from frozen waves at 12 distinct wavevectors, on a superlattice that is at least 14 Å across.", "The electrons are smeared by 0.15 eV, which weakens any anomaly that comes from the Fermi surface.", "The sums over the modes are given whether or not the crystal survives to each temperature, and leave out anharmonicity, thermal expansion and the electrons' part.", "The k-points can move a metal's low modes far: in our tests a denser mesh raised one by half in one metal, and made a large imaginary one real in another.", "An instability that the Fermi surface causes between the calculated wavevectors could be missed, as could a weak one to a uniform strain.", "The Debye temperature is that of a Debye spectrum with the same mean frequency, and can lie far from the usual one, which rests on the sound waves.", "The dispersion's lines are in the reciprocal axes of the conventional cell, and run from Γ up to the wave that doubles the primitive cell. A point with * is interpolated, which is least sure for the lowest branches, and can make a real mode imaginary.", "Wavevectors q are in the reciprocal axes of the conventional cell. After ≡ comes the shortest equivalent one."], "structure": {"cell": {"a": 4.311, "b": 10.467, "c": 7.3}, "sites": [["Y", "4c", 0, 0.0674, 0.25], ["Ni", "4c", 0, 0.7876, 0.25], ["In", "8f", 0, 0.3553, 0.0496]], "relaxed_in": "r²SCAN", "starting_structure": "a measured one from the Crystallography Open Database"}, "values": {"has_imaginary_modes": false, "highest_frequency_cm-1": 201, "optical_frequencies_at_gamma_cm-1": [83, 95, 95, 98, 105, 119, 122, 127, 133, 134, 137, 138, 146, 156, 156, 168, 181, 183, 188, 190, 197], "frequencies_at_zone_boundary_cm-1": {"q = (0, 0, 1/2)": [55, 55, 68, 68, 89, 89, 105, 105, 105, 105, 123, 123, 134, 134, 149, 149, 160, 160, 169, 169, 185, 185, 200, 200], "q = (1, 0, 0) ≡ (0, 1, 0)": [66, 66, 68, 69, 87, 94, 96, 101, 103, 105, 118, 126, 135, 135, 138, 151, 155, 160, 181, 181, 182, 190, 191, 194], "q = (1/2, 1/2, 0)": [67, 78, 81, 85, 88, 91, 98, 98, 104, 117, 118, 119, 136, 146, 151, 153, 158, 160, 166, 166, 190, 191, 198, 201], "q = (1/2, 1/2, 1/2)": [72, 72, 82, 82, 88, 88, 97, 97, 103, 103, 123, 123, 145, 145, 151, 151, 164, 164, 167, 167, 189, 189, 199, 199], "q = (1, 0, 1/2) ≡ (0, 1, 1/2)": [78, 78, 83, 83, 83, 83, 88, 88, 98, 98, 127, 127, 143, 143, 149, 149, 152, 152, 171, 171, 183, 183, 200, 200]}, "dispersion_cm-1": {"(ζ, 0, 0)": {"ζ = 0": [0, 0, 0, 83, 95, 95, 98, 105, 119, 122, 127, 133, 134, 137, 138, 146, 156, 156, 168, 181, 183, 188, 190, 197], "ζ = 1/4*": [42, 61, 76, 81, 84, 99, 100, 100, 108, 110, 120, 123, 127, 143, 148, 150, 161, 165, 170, 177, 189, 191, 192, 192], "ζ = 1/2*": [68, 77, 81, 85, 86, 93, 99, 99, 100, 103, 119, 128, 136, 140, 144, 158, 159, 161, 162, 169, 191, 191, 199, 200], "ζ = 3/4*": [70, 73, 79, 79, 87, 94, 97, 97, 103, 107, 108, 116, 134, 137, 143, 147, 158, 166, 177, 181, 189, 191, 192, 192], "ζ = 1": [66, 66, 68, 69, 87, 94, 96, 101, 103, 105, 118, 126, 135, 135, 138, 151, 155, 160, 181, 181, 182, 190, 191, 194]}, "(0, ζ, 0)": {"ζ = 0": [0, 0, 0, 83, 95, 95, 98, 105, 119, 122, 127, 133, 134, 137, 138, 146, 156, 156, 168, 181, 183, 188, 190, 197], "ζ = 1/4*": [17, 20, 34, 82, 93, 93, 100, 104, 115, 120, 128, 132, 134, 138, 140, 148, 156, 156, 169, 181, 183, 188, 190, 197], "ζ = 1/2*": [34, 39, 65, 82, 87, 89, 100, 104, 108, 114, 127, 128, 135, 139, 145, 150, 157, 157, 173, 182, 183, 189, 190, 196], "ζ = 3/4*": [51, 55, 78, 79, 85, 89, 97, 100, 103, 108, 121, 127, 135, 139, 142, 149, 156, 160, 178, 182, 183, 190, 191, 194], "ζ = 1": [66, 66, 68, 69, 87, 94, 96, 101, 103, 105, 118, 126, 135, 135, 138, 151, 155, 160, 181, 181, 182, 190, 191, 194]}, "(0, 0, ζ)": {"ζ = 0": [0, 0, 0, 83, 95, 95, 98, 105, 119, 122, 127, 133, 134, 137, 138, 146, 156, 156, 168, 181, 183, 188, 190, 197], "ζ = 1/8*": [15, 19, 23, 81, 96, 97, 99, 101, 118, 123, 123, 132, 136, 137, 141, 143, 154, 157, 170, 178, 183, 190, 191, 198], "ζ = 1/4*": [30, 37, 46, 75, 92, 98, 101, 102, 116, 117, 125, 126, 133, 139, 142, 146, 154, 160, 173, 173, 183, 188, 195, 199], "ζ = 3/8*": [43, 53, 62, 72, 81, 100, 104, 105, 107, 110, 120, 128, 130, 138, 147, 149, 156, 164, 168, 172, 183, 186, 198, 200], "ζ = 1/2": [55, 55, 68, 68, 89, 89, 105, 105, 105, 105, 123, 123, 134, 134, 149, 149, 160, 160, 169, 169, 185, 185, 200, 200]}}, "density_of_states": {"bin_width_cm-1": 20, "percent_of_modes": [0, 1, 3, 9, 19, 13, 11, 17, 11, 16, 1]}, "mean_frequency_cm-1": 130, "mean_frequency_by_element_cm-1": {"Y": 126, "Ni": 156, "In": 119}, "debye_temperature_of_the_mean_frequency_K": 249, "widest_gap_cm-1": 0, "zero_point_energy_meV_per_atom": 24.2, "vibrational_free_energy_meV_per_atom": {"50 K": 24, "100 K": 19, "200 K": -5, "298 K": -39, "600 K": -190, "1000 K": -449}, "vibrational_entropy_J_per_K_mol_atoms": {"50 K": 4.5, "100 K": 14.5, "200 K": 29.2, "298 K": 38.6, "600 K": 55.7, "1000 K": 68.4}, "isochoric_heat_capacity_J_per_K_mol_atoms": {"50 K": 9.6, "100 K": 18.6, "200 K": 23.1, "298 K": 24.1, "600 K": 24.7, "1000 K": 24.9}, "isochoric_specific_heat_at_298_K_J_per_g_K": 0.255, "mean_on_site_force_constant_N_per_m": {"Y": 90, "Ni": 90, "In": 107}, "rms_displacement_along_one_axis_at_298_K_Å": {"Y": 0.088, "Ni": 0.09, "In": 0.085}, "rms_displacement_along_one_axis_at_0_K_Å": {"Y": 0.041, "Ni": 0.045, "In": 0.038}, "rms_displacement_by_axis_at_298_K_Å": {"Y": {"a": 0.088, "b": 0.087, "c": 0.089}, "Ni": {"a": 0.084, "b": 0.098, "c": 0.087}, "In": {"a": 0.087, "b": 0.089, "c": 0.079}}}, "ground_state": {"method": "r²SCAN", "program": "dft", "energy_above_hull_meV_per_atom": 0, "magnetic_order": "none"}, "notes_on_the_results": {"notes": ["The zone's boundary is listed only where a wave doubles the cell. The softest mode there has 67% of its kinetic energy on In, 20% on Y and 14% on Ni, and moves the atoms mostly along b. In moves furthest.", "The spectrum has no gap wider than 6 cm⁻¹."]}, "run_times": {"this_property": ["r²SCAN single point (8 atoms, 576 k-points): 25 s on 4 vCPUs (AMD EPYC).", "r²SCAN single point, 64 runs: from 19 s (8 atoms, 576 k-points) to 6.5 min (48 atoms, 96 k-points) on 16 vCPUs (AMD EPYC), summing to 2.5 h.", "phonopy, phonon spectrum and thermal properties from given force constants (8 atoms): 2 s on 4 vCPUs (AMD EPYC).", "phonopy, phonon density of states from given force constants (8 atoms): 2 s on 4 vCPUs (AMD EPYC).", "phonopy, phonon dispersion from given force constants (8 atoms): 1 s on 4 vCPUs (AMD EPYC).", "Together these used 39 vCPU-hours."]}}